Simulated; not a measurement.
{"fragment": "CH3CH2CH2CH", "formula": "C4H8", "face": "HfSi(210)", "about": "Part of a network of reactions for the thermal atomic layer deposition of HfSi on itself. The slab was cut from the crystal at rev-vdW-DF2's lattice (a = 6.878, b = 3.778, c = 5.234 Å), and is 6.0 Å thick, with its lowest 42% of atoms held and Si outermost. In rev-vdW-DF2 it had the lowest surface energy of 39 endings of 9 low-index faces that aren't polar, each in its smallest cell, at chemical potentials midway between those of the film's equilibria with its two neighbouring solids. In rev-vdW-DF2's tests of this slab with Cl, CO and an adatom, a finer k-mesh than the energies' moved an energy of adsorption by up to 0.004 eV (0.2%), a wider cell (where the site was the same) by 0.009 eV (0.5%), and more held layers by 0.07 eV (4.1%), where the percentages are of those energies' mean size.", "method": "Plane-wave PAW DFT. rev-vdW-DF2 made the structures and vibrations, from starts that learned potentials proposed, and r²SCAN+rVV10, optB88-vdW and RPBE are single points on those structures. optB88-vdW is close kin to rev-vdW-DF2, so their agreement shows little, and RPBE has no dispersion, so it binds large fragments too weakly. A star marks what is adsorbed. Each fragment is alone in its cell on a clean face, where a film that grows is crowded and rough. Energies are electronic, with no zero-point energy unless they say so. The slab is Hf24Si24, with its lowest 20 atoms held, in a cell of 1.07 nm² by 25 Å, with a dipole correction. Its k-mesh is 2×2 shifted for structures and 3×3 for energies, which are extrapolated from a Gaussian smearing of 0.2 eV. Each energy had a search for lower electronic states. rev-vdW-DF2's also tested for a magnet, and the other methods have spin only where it found one. Free molecules and solids were relaxed in rev-vdW-DF2 too, in cells and meshes of their own, and each method has one cutoff for them and the slab. Atoms count as bonded within 1.22 times the sum of their covalent radii plus 0.1 Å, and hollows of different stacking aren't told apart. Wavenumbers are with the slab held still, so by the reduced mass the stretch of a bond to one of its atoms is too low, by up to about half where that atom is much the lighter.", "search": "The learned potential PET-MAD relaxed 112 starts, which were made by docking it at random sites. It then tried 64 changes to the lowest. Another learned potential relaxed 144 more starts. DFT relaxed 5 of the proposed structures.", "known_errors": ["Against 9 binding energies of H, O and small molecules on Ru, Rh and Ir, derived from measurements, the mean absolute error was 0.33 eV (29% of the mean size) in rev-vdW-DF2, 0.49 (43%) in r²SCAN+rVV10, 0.33 (29%) in optB88-vdW and 0.29 (25%) in RPBE. In rev-vdW-DF2, all of them were too strong. RPBE's error is mostly that of NH₃ and two alkanes, which it binds too weakly or not at all. In rev-vdW-DF2, 7 differences between them of over 0.2 eV (0.61 on average) were 25% off, and 100% had the right sign. So rev-vdW-DF2 missed our pass mark (0.2 eV and 25%, with differences under 50% off and 85% right in sign). Trends between faces are barely tested. No measured case had a halogen, a precursor or a large ligand, or was on Mo or a compound.", "A random 75 early fragments were searched again, about three times as hard and from another seed. In rev-vdW-DF2 that found a state over 0.1 eV lower (3% of a mean formation energy) in 6 of them, by at most 0.8 eV. The larger ones among them had had about 50 to 65 starts on PET-MAD, where later ones have 112."], "first_starts_that_became_something_else_on_PET-MAD": {"cyclo[CH(CH3)CH2CH2]*": 1}, "formation_energy_eV": {"reaction": "4 CH4(g) → CH3CH2CH2CH* + 4 H2(g)", "rev-vdW-DF2": 2.06, "r²SCAN+rVV10": 2.34, "optB88-vdW": 2.07, "RPBE": 3.45, "range": "1.39 eV, 56% of their mean size (0.28 eV without RPBE)", "signs": "agree"}, "in_rev-vdW-DF2": {"bonded": "C to 2 Hf and 1 Si; H to 1 Hf (×2); C to 1 Hf", "bonds_to_the_slab_Å": {"C1–Si(s)": [1.91], "C1–Hf(s)": [2.33, 2.42], "H2–Hf(s)": [2.28], "C3–Hf(s)": [2.62], "H4–Hf(s)": [2.13]}, "own_bonds_Å": {"C1–C3": 1.52, "C3–H4": 1.15, "C3–C6": 1.53, "C6–C9": 1.53}, "bader_charge_e": -1.18, "bader_charges_e": {"C1": -1.17, "C3": -0.0, "C6": 0.06, "C9": 0.03}, "work_function_eV": {"clean": 4.4, "with_it": 3.92}, "d_band_centre_of_the_bonded_atoms_when_clean_eV": 1.42, "largest_move_of_a_slab_atom_Å": 0.22, "wavenumbers_cm-1": "53 57 111 185 215 240 275 370 444 613 656 707 833 869 995 1040 1050 1083 1163 1217 1260 1275 1321 1366 1430 1448 1452 1528 2418 2722 2911 2923 2934 2960 2996 3013", "poses_and_their_eV_above_it_on_the_structures_mesh": [["C to 2 Hf and 1 Si; H to 1 Hf (×2); C to 1 Hf", 0.0], ["C to 2 Hf and 1 Si; H to 1 Hf (×2); C to 1 Hf", 0.02]], "structure_Å": "C1 0.00 0.00 0.99; H2 0.90 -0.56 1.34; C3 -1.05 -0.01 2.09; H4 -2.13 0.18 1.72; H5 -0.93 0.85 2.77; C6 -1.12 -1.32 2.88; H7 -1.16 -2.16 2.18; H8 -0.17 -1.42 3.44; C9 -2.31 -1.37 3.83; H10 -2.29 -0.54 4.55; H11 -2.32 -2.31 4.40; H12 -3.26 -1.32 3.27; Hf(s) 1.02 -1.22 -0.84; Hf(s) -1.87 0.12 -0.40; Si(s) 0.39 1.63 0.07"}, "run_times": ["a search for a fragment's poses with the learned potential PET-MAD (60 atoms): 367 s on 16 vCPUs (Intel Xeon).", "relaxations with a learned potential, and not DFT (60 atoms): 24 s on one shared H100.", "rev-vdW-DF2 relaxation of a slab, 6 runs (48 to 60 atoms): 69 to 585 s each on 16 vCPUs (AMD EPYC, Intel Xeon).", "rev-vdW-DF2 single point on a slab, with a search for lower electronic states, 3 runs (48 to 60 atoms): 46 to 459 s each on 16 vCPUs (AMD EPYC, Intel Xeon).", "r²SCAN+rVV10 single point on a slab, with a search for lower electronic states, 2 runs (48 to 60 atoms): 92 to 94 s each on 16 vCPUs (AMD EPYC).", "optB88-vdW single point on a slab, with a search for lower electronic states, 2 runs (48 to 60 atoms): 55 to 78 s each on 16 vCPUs (AMD EPYC, Intel Xeon).", "RPBE single point on a slab, with a search for lower electronic states, 2 runs (48 to 60 atoms): 33 to 46 s each on 16 vCPUs (AMD EPYC).", "rev-vdW-DF2 force constants of an adsorbate by finite differences in the DFT code, 2 runs (60 atoms): 469 to 863 s each on 16 vCPUs (AMD EPYC, Intel Xeon)."]}